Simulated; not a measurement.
{"material": "amorphous In₇₃Ga₁₈Zn₉ oxide", "family": "amorphous oxide semiconductors", "design": {"base": "In", "second": "Ga", "second_percent": 18, "third": "Zn", "third_percent": 9, "fourth": null, "fourth_percent": 0}, "nominal_atomic_percent": {"Ga": 7.33, "In": 29.74, "O": 59.27, "Zn": 3.67}, "method": "One cell of this glass, which learned potentials quenched from the melt and DFT then relaxed. One cell's values scatter about the glass's. Springs kept the hot anions from pairing. So fast a quench leaves more disorder than a real glass has, and the composition may really crystallise or unmix. VASP then calculated the cells in r²SCAN+rVV10 at one k-point, without spin. A cell counts as relaxed if no force is over 0.15 eV/Å. A learned potential proposes how the ions follow a strain or a field, and directions in which it slides are pinned. That can leave one cell's modulus a fifth too high. The moduli are Voigt's averages, an upper bound. Neighbours are counted within 1.32 times the cation's usual distance to its three nearest anions, and their means are over the cations. The mean bond length averages each kind of bond's median. The formation energy is from the elements' crystals and molecules, whose runs had their own cutoff and k-meshes, with no correction. The electrons' responses are plain r²SCAN's. ε∞ is from our DFT code, by perturbation theory on a 3×3×3 mesh, with the cells as VASP had relaxed them. The ions' part of κ is VASP's, with Born charges from a finite field at one k-point. The spectrum is VASP's, of independent electrons on a 3×3×3 mesh, with the empty bands raised by HSE06's shift. Tauc's line is fitted where α is 30,000 to 200,000 per cm, and no gap is given where it ends well below the cells' lowest transitions. The index is at 633 nm, from our DFT code's ε∞, with that spectrum's dispersion.", "check_against_measurements": {"summary": "Against measurements on dense films and bulk glasses of oxides and oxynitrides, this method's mean error, and its root-mean-square error in a change, were: density 1% low and 5% (45 cases); Young's modulus 18% low and 21% (29 cases); index 1% high and 3% (34 cases); dielectric constant κ 3% low and 37% (76 cases); Tauc gap 13% low and 23% (31 cases, and 1 with no value). Over amorphous materials of all sorts, they were 1% high and 2% for 50 bond lengths, and 1% high and 13% for 53 coordination numbers. No formation energy or thermal conductivity was compared. Those cases had ε∞ from VASP's finite field at one k-point, so the index and κ with our DFT code's ε∞ haven't been compared with measurements.", "properties": {"density": {"bar": "met", "least_change_taken_as_resolved": "12%"}, "Young's modulus": {"bar": "missed, with an error in a change of 21% (23% among films), against a bar of 11% and 64% for predicting no change", "least_change_taken_as_resolved": "26%"}, "refractive index": {"bar": "missed, with an error in a change of 4.1% among films, against a bar of 3.5% and 19% for predicting no change", "least_change_taken_as_resolved": "7%"}, "dielectric constant κ": {"bar": "missed, with an error in a change of 37% (45% among films), against a bar of 15% and 90% for predicting no change", "least_change_taken_as_resolved": "57%"}, "mean bond length": {"bar": "missed, with an error in a change of 2.7% among films, against a bar of 2% and 22% for predicting no change", "least_change_taken_as_resolved": "4%"}, "mean coordination number": {"bar": "missed, with an error in a change of 13% (15% among films), against a bar of 10% and 69% for predicting no change", "least_change_taken_as_resolved": "17%"}}}, "atoms_in_the_cell": {"Ga": 7, "In": 29, "O": 58, "Zn": 4}, "density_g_per_cm3": 6.351, "youngs_modulus_gpa": 98.222, "mean_coordination": 5.175, "mean_bond_length_angstrom": 2.101, "formation_energy_ev_per_atom": -1.784, "static_dielectric_constant": 14.429, "refractive_index": 2.155, "bulk_modulus_gpa": 95.998, "shear_modulus_gpa": 36.94, "electronic_dielectric_constant": 4.313, "hse06_gap_between_levels_at_gamma_ev": 2.029, "failures": [], "structure_from_the_learned_potential": {"cubic_cell_side_angstrom": 10.957, "positions_angstrom": {"Ga": [[6.995, 2.569, 8.17], [0.627, 7.603, 3.274], [9.076, 8.926, 2.163], [9.086, 8.337, 5.343], [4.081, 1.872, 8.121], [9.328, 2.306, 6.415], [4.768, 2.053, 4.83]], "In": [[8.166, 5.504, 1.81], [5.958, 0.012, 2.621], [3.33, 7.583, 9.399], [3.642, 10.324, 10.914], [6.134, 8.135, 8.056], [6.193, 2.525, 0.6], [2.528, 5.132, 4.369], [6.338, 7.949, 1.117], [0.248, 4.512, 1.45], [9.475, 3.526, 9.701], [6.468, 10.787, 6.09], [6.043, 5.208, 9.46], [7.961, 2.653, 3.545], [0.624, 2.189, 4.586], [2.817, 2.319, 2.017], [7.585, 5.262, 6.567], [1.14, 1.707, 10.196], [1.549, 3.77, 7.304], [8.578, 7.052, 10.103], [5.737, 5.075, 3.771], [6.455, 10.586, 9.707], [0.49, 8.901, 10.018], [9.357, 10.395, 8.131], [2.954, 10.315, 4.264], [1.421, 0.295, 7.332], [3.069, 7.265, 1.629], [5.854, 8.024, 4.653], [9.1, 0.628, 0.646], [1.085, 7.91, 6.499]], "O": [[2.171, 0.609, 0.81], [4.509, 9.395, 9.247], [10.019, 8.484, 3.66], [3.533, 6.09, 10.851], [0.413, 3.18, 8.886], [7.339, 9.885, 7.83], [4.308, 3.202, 0.809], [7.659, 1.459, 6.845], [4.673, 1.201, 6.453], [2.202, 8.683, 0.05], [8.686, 3.605, 7.71], [2.084, 9.722, 6.068], [8.336, 0.607, 9.726], [6.829, 6.047, 0.202], [6.428, 1.245, 4.321], [2.763, 0.853, 8.935], [7.278, 3.424, 9.985], [4.486, 8.758, 1.247], [5.767, 6.181, 5.671], [4.867, 9.661, 3.826], [10.228, 8.962, 6.61], [10.382, 0.904, 7.005], [5.434, 0.41, 0.565], [7.617, 1.46, 1.809], [1.561, 3.613, 3.253], [3.392, 3.577, 8.539], [1.098, 6.401, 1.973], [7.457, 9.677, 1.865], [9.642, 5.185, 10.941], [7.531, 6.422, 8.359], [9.625, 8.599, 9.351], [4.769, 6.505, 8.368], [1.944, 8.862, 2.937], [8.951, 6.516, 5.564], [7.413, 4.126, 4.858], [3.891, 6.237, 3.296], [6.779, 3.944, 2.228], [0.343, 10.824, 9.23], [4.311, 3.803, 4.696], [3.999, 1.191, 3.335], [5.665, 1.531, 9.025], [9.691, 4.576, 2.922], [6.693, 6.86, 2.958], [8.928, 7.39, 1.229], [10.273, 2.291, 0.338], [10.316, 9.991, 1.199], [6.902, 8.541, 10.134], [1.73, 3.446, 0.47], [1.387, 0.62, 3.505], [10.806, 3.784, 5.883], [9.523, 1.843, 4.569], [1.493, 7.706, 8.476], [7.59, 9.267, 4.919], [5.245, 9.008, 6.409], [2.004, 2.001, 6.203], [5.978, 4.086, 7.628], [0.866, 6.616, 4.82], [2.573, 5.372, 6.441]], "Zn": [[10.1, 5.212, 4.762], [4.452, 5.163, 6.855], [1.048, 10.426, 2.016], [3.269, 4.22, 10.448]]}}, "structure_relaxed_by_dft": {"cubic_cell_side_angstrom": 10.94, "positions_angstrom": {"Ga": [[6.986, 2.566, 8.152], [0.62, 7.577, 3.264], [9.06, 8.911, 2.149], [9.08, 8.343, 5.335], [4.068, 1.873, 8.105], [9.321, 2.312, 6.394], [4.76, 2.049, 4.814]], "In": [[8.152, 5.496, 1.788], [5.943, 0.013, 2.604], [3.304, 7.574, 9.4], [3.619, 10.345, 10.861], [6.092, 8.127, 8.039], [6.195, 2.518, 0.59], [2.514, 5.122, 4.35], [6.306, 7.939, 1.109], [0.238, 4.479, 1.445], [9.453, 3.515, 9.68], [6.457, 10.772, 6.073], [6.008, 5.197, 9.45], [7.967, 2.653, 3.525], [0.639, 2.158, 4.597], [2.844, 2.338, 2.0], [7.571, 5.261, 6.559], [1.136, 1.703, 10.192], [1.538, 3.77, 7.297], [8.553, 7.042, 10.074], [5.736, 5.069, 3.764], [6.456, 10.571, 9.69], [0.454, 8.883, 10.049], [9.345, 10.39, 8.103], [2.959, 10.272, 4.293], [1.431, 0.272, 7.337], [3.063, 7.28, 1.64], [5.843, 8.01, 4.635], [9.096, 0.626, 0.637], [1.083, 7.86, 6.513]], "O": [[2.16, 0.626, 0.839], [4.493, 9.376, 9.216], [10.002, 8.477, 3.654], [3.55, 6.097, 10.86], [0.402, 3.159, 8.871], [7.331, 9.86, 7.809], [4.315, 3.212, 0.777], [7.661, 1.446, 6.833], [4.671, 1.191, 6.441], [2.189, 8.691, 0.063], [8.677, 3.616, 7.687], [2.111, 9.662, 6.103], [8.332, 0.64, 9.695], [6.805, 6.042, 0.201], [6.428, 1.246, 4.308], [2.773, 0.84, 8.962], [7.266, 3.427, 9.965], [4.47, 8.776, 1.23], [5.764, 6.173, 5.665], [4.861, 9.642, 3.811], [10.24, 8.976, 6.593], [10.388, 0.918, 6.994], [5.422, 0.423, 0.555], [7.617, 1.454, 1.799], [1.555, 3.585, 3.244], [3.376, 3.584, 8.527], [1.102, 6.365, 1.966], [7.439, 9.661, 1.842], [9.632, 5.176, 10.911], [7.493, 6.412, 8.345], [9.593, 8.592, 9.321], [4.736, 6.494, 8.362], [1.956, 8.828, 2.947], [8.96, 6.514, 5.588], [7.411, 4.114, 4.855], [3.893, 6.255, 3.313], [6.763, 3.939, 2.219], [0.342, 10.803, 9.238], [4.29, 3.8, 4.657], [3.994, 1.187, 3.314], [5.657, 1.519, 9.008], [9.661, 4.547, 2.913], [6.699, 6.853, 2.95], [8.96, 7.367, 1.212], [10.256, 2.306, 0.363], [10.316, 9.968, 1.178], [6.89, 8.533, 10.12], [1.736, 3.45, 0.46], [1.37, 0.551, 3.577], [10.802, 3.773, 5.868], [9.518, 1.824, 4.545], [1.455, 7.667, 8.499], [7.578, 9.268, 4.894], [5.226, 8.999, 6.382], [2.028, 1.989, 6.221], [5.954, 4.075, 7.608], [0.851, 6.589, 4.813], [2.552, 5.378, 6.428]], "Zn": [[10.085, 5.203, 4.742], [4.432, 5.167, 6.842], [1.054, 10.407, 2.035], [3.248, 4.243, 10.418]]}}, "run_times": ["r²SCAN response to a field in our DFT code, 4 runs (98 to 101 atoms): 25 to 35 s each on one H100."]}